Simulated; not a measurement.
{"formula": "IrPd3Pt4", "space_group": "I4/mmm", "property": "electric field gradients and quadrupole couplings", "method": {"name": "r²SCAN", "program": "our DFT code", "known_error": "These runs use's own PAW data, which differ from the ground state's."}, "notes": ["The gradients are for atoms at rest. Vzz is the tensor's principal value of largest size. A coupling is the size of eQVzz/h, for the isotope's tabulated quadrupole moment Q (Stone, IAEA, INDC(NDS)-0833, 2021). A site's number counts its element's sites in the structure's order.", "Spin–orbit coupling is left out, which can move the gradients at and beside Ir and Pt. In our tests it moved some heavy elements' by next to nothing, and Bi's in Bi₂Se₃ by over half.", "We haven't compared a gradient at Pt with measurement, so the known error doesn't cover it."], "caution": "Some of these results are doubtful; see the notes after them.", "structure": {"cell": {"a": 3.897, "c": 15.765}, "sites": [["Ir", "2a", 0, 0, 0], ["Pd", "2b", 0, 0, 0.5], ["Pd", "4e", 0, 0, 0.2483], ["Pt", "8g", 0, 0.5, 0.1228]], "relaxed_in": "r²SCAN", "starting_structure": "a calculated one from the Alexandria database"}, "values": {"sites": {"Ir": {"Vzz_1e21_V_per_m2": -1.48, "asymmetry": 0.0, "Vzz_axis": "along c", "isotope": "191Ir", "quadrupole_coupling_size_MHz": 29.1, "highest_NQR_line_MHz": 14.6}, "Pd1": {"Vzz_1e21_V_per_m2": -3.45, "asymmetry": 0.0, "isotope": "105Pd", "quadrupole_coupling_size_MHz": 55.1, "highest_NQR_line_MHz": 16.5}, "Pd2": {"Vzz_1e21_V_per_m2": 0.62, "asymmetry": 0.0, "isotope": "105Pd", "quadrupole_coupling_size_MHz": 9.97, "highest_NQR_line_MHz": 2.99}, "Pt": {"Vzz_1e21_V_per_m2": 1.81, "asymmetry": 0.72}}}, "ground_state": {"method": "r²SCAN", "program": "our DFT code", "energy_above_hull_meV_per_atom": 46, "magnetic_order": "none"}, "notes_on_the_results": {"notes": ["At Ir, a coarser mesh of k-points changes the gradient by 7%.", "By Löwdin's projections in our DFT code, Ir's d orbitals hold 7.88 electrons, and dxy + dx²−y² − (dxz + dyz)/2 − dz² is +0.05, with z along the axis of Vzz. These counts move charge from anions to cations, so they compare only between sites with like neighbours, and to about 0.03 electron. A positive imbalance makes Vzz more positive, but uneven p orbitals, which aren't counted, often outweigh it.", "The gradient at Pd1, Pd2 and Pt is what is left of large parts that cancel. In our repeats of gradients over 0.3 × 10²¹ V/m² that passed our other checks, our DFT code's and VASP's sizes differed by over a quarter at 3 of 36 sites of Pd.", "The gradient at Ir is less sure than the known error says.", "At Pd1, Pd2 and Pt, a coarser mesh of k-points may change the gradient by up to a quarter, or by 0.04 × 10²¹ V/m² where it is small."]}, "run_times": {"this_property": ["Our DFT code, r²SCAN single point with electric field gradients (8 atoms, 3,456 k-points): 45 s on 4 vCPUs (Intel Xeon).", "Our DFT code, r²SCAN single point with electric field gradients on a coarser k-mesh as a check (8 atoms, 1,600 k-points): 47 s on 4 vCPUs (Intel Xeon).", "Our DFT code, r²SCAN single point (8 atoms, 800 k-points): 24 s on 4 vCPUs (AMD EPYC).", "Together these used 7.7 vCPU-minutes."]}}